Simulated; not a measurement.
{"formula": "Co2PtAl3", "space_group": "P4/mmm", "property": "relaxed structure and formation energy", "method": {"name": "r²SCAN", "program": "dft", "known_error": "On magnetic metals in our tests, it missed measured formation enthalpies by 0.08 eV per atom and volumes by 2% on average. Its competing phases and elements may have used any of our builds. Put on one zero, their energies agreed within 0.13 meV per atom in nine of ten, but about one magnetic run in fifty ended in another state."}, "notes": ["The values with spin–orbit coupling rest on a further run, with no atom moved and the spins started along c. All the others leave it out.", "The hull is built from a list of measured and predicted phases of these elements, in the same method. Most of those were relaxed by a learned potential and then loosely by DFT, which in a few left the potential's cell as it was.", "In our tests the cohesive energies of 22 transition metals missed by 0.4 eV per atom on average, and a compound carries its elements' errors in proportion.", "The states at the Fermi level are averaged over about 0.1 eV.", "A label such as Al1 counts that element's sites, in the structure's order.", "The formation energy is relative to ferromagnetic fcc Co (lower in r²SCAN than its usual form), fcc Pt and fcc Al.", "Our list of phases has no other structure of this formula, so none was compared.", "r²SCAN puts the magnetic metals Cr, Fe and Co too low in energy beside many of their compounds, so one that has been made can seem unstable, most of all where that element is among its competing phases. In our tests, the formation energies of CoSb, Co₂P, Zr₂Co, HfCo₂, FeGe, FeSi and Cr₃Si lay about 0.1 to 0.2 eV per atom above measured ones, but those of Pt's alloys with Cr or Fe (CrPt₃, FePt, FePt₃ and Fe₃Pt) lay about as far below.", "r²SCAN can give a metal moments that are too large, or that the real one lacks, and can choose the wrong order."], "caution": "Some of these results are doubtful; see the notes after them.", "structure": {"cell": {"a": 2.917, "c": 8.808}, "sites": [["Co", "2g", 0, 0, 0.3381], ["Pt", "1a", 0, 0, 0], ["Al", "1d", 0.5, 0.5, 0.5], ["Al", "2h", 0.5, 0.5, 0.1868]], "relaxed_in": "r²SCAN", "before_relaxation": {"source": "a calculated one from the Alexandria database", "space_group": "P4/mmm", "cell": {"a": 2.942, "c": 8.805}, "sites": [["Co", "2g", 0, 0, 0.3387], ["Pt", "1a", 0, 0, 0], ["Al", "1d", 0.5, 0.5, 0.5], ["Al", "2h", 0.5, 0.5, 0.1873]]}}, "values": {"formation_energy_eV_per_atom": -0.689, "energy_above_hull_meV_per_atom": 39, "cohesive_energy_eV_per_atom": 5.01, "band_gap_eV": 0.0, "states_at_fermi_level_per_eV_per_atom": 0.26, "unenhanced_sommerfeld_coefficient_mJ_per_K2_per_mol_of_atoms": 0.6, "density_g_per_cm3": 8.73, "volume_Å3_per_atom": 12.49, "magnetic_order": "antiferromagnetic", "kind_of_order_is_decided_in_this_method": false, "net_moment_μB_per_formula_unit": 0.0, "formation_energy_with_spin_orbit_eV_per_atom": -0.68, "band_gap_with_spin_orbit_eV": 0.0, "states_at_fermi_level_with_spin_orbit_per_eV_per_atom": 0.26, "dimensions_of_bonding": 3, "is_polar": false, "nearest_neighbours_Å": {"Co–Al": 2.46, "Pt–Al": 2.64}, "neighbours": {"Co": "8 Al (4 at 2.46 and 4 at 2.51 Å), 5 Co (1 at 2.85 and 4 at 2.92 Å) and 1 Pt at 2.98 Å", "Pt": "8 Al at 2.64 Å, 4 Pt at 2.92 Å and 2 Co at 2.98 Å", "Al1": "8 Co at 2.51 Å and 6 Al (2 at 2.76 and 4 at 2.92 Å)", "Al2": "4 Co at 2.46 Å, 4 Pt at 2.64 Å and 5 Al (1 at 2.76 and 4 at 2.92 Å)"}, "lowest_mixture_of_other_formulas": [{"formula": "CoAl", "space_group": "Pm-3m", "share_of_atoms": 0.667, "formation_energy_eV_per_atom": -0.537, "structure_is_from": "the Materials Project"}, {"formula": "PtAl", "space_group": "P2_13", "share_of_atoms": 0.333, "formation_energy_eV_per_atom": -1.11, "structure_is_from": "the Materials Project"}], "energy_above_that_mixture_meV_per_atom": 39}, "notes_on_the_results": {"notes": ["DFT reaches this structure both by itself and after a learned potential has taken the relaxation's first steps. No distortion of lower symmetry was looked for, except any that an order of spins or orbitals brings, so the crystal may be unstable against one.", "The magnetic order is undecided, since the lowest states are too close to rank with confidence.", "In its magnetic order, a distortion strains the crystal by up to 2.5%, which is averaged out in the structure that is given.", "Its electrons could fill whole bands, but these overlap the next by at least 1.70 eV."]}, "run_times": {"relaxation_and_ground_state": ["The learned potential PET-OMat, first guess at the structure, which DFT may not use (6 atoms): 8 s on 4 vCPUs (Intel Xeon).", "r²SCAN single point, 57 runs: from 4 s (6 atoms, 486 k-points, light settings) to 48 s (6 atoms, 1,296 k-points, spin-polarised) on 4 vCPUs, summing to 14 min.", "r²SCAN single point, 10 runs (spin-polarised): from 10 s (12 atoms, 576 k-points) to 23 s (24 atoms, 288 k-points) on 16 vCPUs (AMD EPYC), summing to 2.7 min.", "r²SCAN relaxation, 6 runs (6 atoms): from 7 s (484 k-points, 5 steps) to 44 s (486 k-points, spin-polarised, 5 steps) on 4 vCPUs, summing to 2.0 min.", "r²SCAN relaxation, 18 runs: from 9 s (6 atoms, 1,600 k-points, 5 steps) to 57 s (24 atoms, 162 k-points, spin-polarised, 9 steps) on 16 vCPUs, summing to 6.3 min.", "r²SCAN single point, 6 runs (12 atoms, spin-polarised, light settings): from 14 s to 2.4 min (both of those: 200 k-points) on 4 vCPUs, summing to 4.4 min.", "r²SCAN single point with band energies (12 atoms, 576 k-points, bands at 275 k-points, spin-polarised): 15 s on 16 vCPUs (AMD EPYC).", "r²SCAN single point with density of states (12 atoms, 180 k-points, 1,440-point k-mesh for the density of states, spin-polarised): 13 s on 16 vCPUs (AMD EPYC).", "r²SCAN+SOC single point with density of states (12 atoms, 180 k-points, 1,440-point k-mesh for the density of states): 53 s on 16 vCPUs (AMD EPYC).", "Together these used 4.1 vCPU-hours."]}}